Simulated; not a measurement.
{"material": "amorphous In₄₉Ga₃₂Mg₁₂Zn₇ oxide", "nominal_atomic_percent": {"Ga": 13.31, "In": 20.37, "Mg": 4.99, "O": 58.42, "Zn": 2.91}, "how_its_cells_were_made": "The learned potential PET-MAD-S 1.6 cooled 6 melts of about 101 atoms (starting temperature 3200 to 3600 K) at 69 to 79 K/ps, with its pressure corrected to DFT's, to 45% of their starting temperature, and then to 300 K in a few ps. VASP, in r²SCAN+rVV10 without spin, then relaxed each glass's atoms and volume at 0 K. Springs kept the hot anions from pairing. So fast a quench leaves more disorder than a real glass has, and the composition may really crystallise or unmix.", "cell": "Number 6 of 6. One cell's values scatter about the glass's.", "atoms_in_the_cell": {"Ga": 14, "In": 20, "Mg": 5, "O": 59, "Zn": 3}, "structure": {"method": "A learned potential's quench, last relaxed in r²SCAN+rVV10 by our DFT code.", "cubic_cell_side_angstrom": 10.868, "positions_angstrom": {"Ga": [[7.07, 10.62, 8.26], [8.85, 8.25, 9.8], [7.68, 2.05, 0.89], [1.29, 7.67, 3.31], [4.86, 3.64, 0.75], [3.18, 3.57, 8.87], [0.01, 1.09, 4.16], [9.16, 6.32, 4.41], [1.93, 1.07, 8.68], [5.45, 6.13, 1.83], [9.42, 10.27, 1.71], [5.48, 3.88, 5.5], [6.27, 9.08, 2.73], [10.34, 3.79, 5.89]], "In": [[2.04, 6.01, 0.28], [10.36, 3.93, 2.04], [3.37, 8.76, 8.67], [9.77, 0.66, 9.92], [1.6, 1.87, 1.18], [7.81, 5.14, 10.6], [8.0, 2.66, 4.16], [10.55, 3.56, 9.26], [5.1, 1.48, 3.22], [3.42, 9.28, 1.82], [3.09, 4.72, 3.05], [2.62, 5.91, 6.02], [5.33, 5.96, 7.78], [7.97, 10.05, 4.81], [10.22, 8.31, 7.09], [2.45, 2.45, 5.61], [4.45, 0.72, 10.67], [0.85, 9.14, 10.63], [8.83, 7.22, 1.8], [6.65, 2.8, 8.64]], "Mg": [[9.91, 0.83, 6.95], [4.84, 0.85, 6.83], [8.35, 5.67, 7.4], [2.66, 10.33, 5.21], [6.08, 6.63, 4.68]], "O": [[9.56, 4.13, 7.53], [9.55, 4.49, 4.36], [9.81, 8.63, 0.59], [0.17, 0.04, 0.72], [3.67, 9.91, 6.89], [6.08, 3.3, 3.88], [10.67, 2.63, 0.2], [4.76, 5.94, 3.47], [1.14, 0.73, 5.57], [10.33, 7.34, 3.37], [6.35, 8.61, 4.53], [8.66, 2.76, 2.23], [7.01, 5.03, 8.68], [6.38, 4.69, 1.16], [1.81, 7.86, 1.45], [1.92, 6.14, 4.09], [8.08, 3.03, 10.19], [1.96, 10.23, 9.16], [10.14, 9.51, 9.01], [9.59, 6.85, 8.72], [3.66, 4.09, 5.07], [3.72, 2.91, 2.11], [5.87, 2.59, 6.74], [9.67, 2.06, 5.39], [1.45, 4.69, 9.4], [8.06, 9.16, 2.51], [7.59, 7.21, 0.02], [7.65, 6.39, 3.34], [8.31, 0.36, 0.52], [5.04, 10.37, 2.55], [6.57, 5.29, 6.07], [2.61, 2.12, 10.1], [5.63, 0.83, 8.89], [3.91, 1.05, 4.94], [3.08, 2.03, 7.6], [4.84, 3.47, 9.76], [1.18, 7.28, 6.91], [9.58, 5.45, 0.83], [2.94, 0.36, 1.26], [1.81, 7.51, 9.69], [0.18, 1.61, 8.41], [2.33, 9.13, 3.73], [0.77, 2.38, 3.09], [8.39, 1.06, 8.28], [3.54, 4.94, 7.7], [3.92, 5.39, 0.89], [9.85, 10.69, 3.45], [4.84, 7.39, 9.09], [7.32, 9.12, 9.22], [1.22, 4.03, 6.15], [8.94, 6.97, 6.07], [6.46, 10.37, 6.55], [4.49, 7.09, 6.15], [5.38, 7.93, 1.56], [7.1, 0.81, 3.91], [1.41, 4.64, 1.69], [9.48, 9.97, 6.18], [4.3, 9.51, 10.55], [5.84, 1.9, 1.01]], "Zn": [[0.74, 6.32, 8.51], [5.91, 8.32, 10.42], [5.16, 8.93, 6.08]]}}, "density": {"method": "The volume that VASP's r²SCAN+rVV10 gave after the learned potential's quench.", "known_error": "It was 4% from the measured density (root mean square) in 45 oxide glasses and dense films.", "g_per_cm3": 5.87}, "thermal_conductivity": {"method": "Calculated by the harmonic theory of Allen and Feldman, in r²SCAN+rVV10 without spin, by our plane-wave PAW DFT code. That relaxed the cell's atoms again at its volume, to 0.003 eV/Å, and found its force constants by perturbation theory, at 500 eV and Γ. They were interpolated to 4×4×4 wavevectors, with the long-ranged forces of the Born charges. A mode's diffusivity sums its couplings to the others by the heat flux, and we gave that sum's delta function a Gaussian's standard deviation of 1.1 meV, which is four spacings of the lower half of the modes. The modes have Bose–Einstein statistics, and the structure is frozen at every temperature. Anharmonicity, the long free paths of sound waves, any electrons' heat and a film's interfaces are left out.", "known_error": "It usually reads low, and it failed its check on films. For about 55 bulk oxide glasses at room temperature, it gave a median 0.8 of the measured value, and 0.65 to 1.1 for eight in ten. About a quarter of those were measured as diffusivities, which we multiplied by our own heat capacities. For 19 oxide and nitride films the median was 0.8 too, but that range was 0.5 to 1.6, and it predicted the changes between one laboratory's films no better than assuming none. In–Zn and In–Ga–Zn oxides read 0.45 to 0.75, and no oxide of Hf or Zr could be checked. Other temperatures are nearly unchecked, and the cold values can be much lower still, as Si₃N₄'s was at 100 K.", "at_300_k_w_per_m_k": 0.778, "along_x_y_and_z_at_300_k_w_per_m_k": [0.789, 0.805, 0.74], "by_temperature_w_per_m_k": {"100 K": 0.44, "150 K": 0.578, "200 K": 0.671, "250 K": 0.734, "300 K": 0.778, "400 K": 0.831, "500 K": 0.86, "600 K": 0.876}}, "dielectric_response": {"method": "Perturbation theory in r²SCAN+rVV10 by our DFT code, on a shifted 2×2×2 mesh, with the ions' part from the harmonic modes at Γ. One soft mode can dominate that part in a cell.", "known_error": "These weren't themselves checked against measurements. In 356 oxide cells both constants were a median 2% above those of a method in VASP, whose static constant erred by about 25% against measured oxides. That one was 1.6 to 1.8 times too high for five of nine films with much La or Zr, and only 0.4 to 0.6 of the four highest measured constants, those of Nb₂O₅, SrTa₂O₆, LaLuO₃ and a bismuth borate.", "electronic_dielectric_constant": 4.01, "static_dielectric_constant": 15.2, "mean_born_charges_e": {"Ga": 2.85, "In": 3.21, "Mg": 2.09, "O": -2.05, "Zn": 2.07}}, "run_times": ["r²SCAN+rVV10 relaxation, perturbation theory with a field and Allen–Feldman sums in our DFT code (101 atoms): 544 s on 16 vCPUs (AMD EPYC)."]}